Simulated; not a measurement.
{"formula": "La3BiS6", "space_group": "Cmc2_1", "property": "spin–orbit splittings at the band edges", "method": {"name": "r²SCAN with spin–orbit coupling", "program": "dft", "known_error": "In our tests on 11 semiconductors with no atom heavier than tellurium, r²SCAN's split-off energies were typically 5% under the measured ones (in Carrier and Wei, arXiv:cond-mat/0403409), while its gaps are usually too narrow, and its spin splittings have had only one test against measurement (Sakano et al., arXiv:1205.3005)."}, "notes": ["The bands, and so the gap, were made self-consistent with spin–orbit coupling, with no atom moved.", "Coordinates of k are in the reciprocal axes of the conventional cell.", "The remaining notes are on the crystal's structure and ground state.", "Without spin–orbit coupling, the gap in r²SCAN+rVV10 of a compound of Pb, Bi or Po can be far wider than the real one, as it is in PbTe and Bi₂Te₃.", "With spin–orbit coupling a gap in r²SCAN+rVV10 is usually too narrow, so it needn't be nearer the real one than the gap without."], "structure": {"cell": {"a": 11.086, "b": 13.918, "c": 7.073}, "sites": [["La", "4a", 0, 0.0988, 0], ["La", "8b", 0.1869, 0.3978, 0.0855], ["Bi", "4a", 0, 0.3251, 0.6048], ["S", "4a", 0, 0.2694, 0.2336], ["S", "4a", 0, 0.4898, 0.8444], ["S", "8b", 0.1662, 0.2376, 0.798], ["S", "8b", 0.164, 0.0259, 0.2904]], "relaxed_in": "r²SCAN+rVV10", "starting_structure": "a guess, made by putting other elements into a known structure and scaling its cell"}, "values": {"r²SCAN_gap_without_the_coupling_eV": 1.84, "r²SCAN_gap_with_the_coupling_eV": 1.61, "valence_top_at": "zone-boundary point k = (0.5, 0.5, 0)", "conduction_bottom_at": "near k = (0, 0.17, 0)", "valence_spin_splitting_meV": 0, "valence_spin_splitting_coefficient_α_eV_Å": 0.05, "conduction_spin_splitting_meV": 44, "conduction_spin_splitting_coefficient_α_eV_Å": 0.29}, "ground_state": {"method": "r²SCAN+rVV10", "program": "dft", "energy_above_hull_meV_per_atom": 52, "magnetic_order": "none"}, "notes_on_the_results": {"notes": ["Without the coupling, neither edge is a threefold level that lies clear of the other bands, so no split-off energy is given.", "Spins at the valence edge: the band's two branches lie within 1 meV of each other. Near the zone-boundary point k = (0.5, 0.5, 0) they part by 2αk, with a linear coefficient α of 0.05 eV Å roughly along [1 −3 0] and next to nothing across it. The spins keep mostly to one axis, roughly along [1 −2 0]. Their component along it makes up 94% of their squared length, with each direction of k weighted by its splitting squared. The points that are equivalent to it, or nearly, have other axes, and over them all the share is 79%. Rashba's pattern makes up 2% of the spins' squared length, with the same weights.", "Spins at the conduction edge: the band's two branches lie 44 meV apart. The edge lies 0.075 Å⁻¹ from Γ, where time reversal makes them meet, and 6.9 meV lower than the band there. Near Γ they part by 2αk, with a linear coefficient α of 0.29 eV Å along [0 1 0], 0.05 along [1 0 0], and next to nothing at right angles to both. The spins keep mostly to one axis, along [1 0 0]. Their component along it makes up 93% of their squared length, with each direction of k weighted by its splitting squared. Rashba's pattern makes up 76% of the spins' squared length, with the same weights."]}, "run_times": {"this_property": ["r²SCAN single point (20 atoms, 16 k-points): 13 s on 4 vCPUs (Intel Xeon).", "r²SCAN single point (20 atoms, 90 k-points): 12 s on 16 vCPUs (AMD EPYC).", "r²SCAN single point with band energies, 2 runs (20 atoms, 16 k-points): 21 s (bands at 29 k-points) and 25 s (bands at 47 k-points) on 16 vCPUs (AMD EPYC).", "r²SCAN single point with band energies (20 atoms, 16 k-points, bands at 7 k-points): 25 s on 4 vCPUs (Intel Xeon).", "r²SCAN+SOC single point with band energies (20 atoms, 16 k-points, with a search for the band edges over many further k-points): 2.4 min on 16 vCPUs (Intel Xeon).", "Together these used 56 vCPU-minutes."]}}